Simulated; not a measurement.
{"formula": "Sr5Ni2Zn5", "space_group": "C2/m", "property": "relaxed structure and formation energy", "method": {"name": "r²SCAN", "program": "dft", "known_error": "On alloys and other crystals with few anions or none in our tests, it missed measured formation enthalpies by 0.05 eV per atom and volumes by 1.5% on average. Its competing phases and elements may have used any of our builds. Put on one zero, their energies agreed within 0.13 meV per atom in nine of ten, but about one magnetic run in fifty ended in another state."}, "notes": ["A learned potential took the relaxation's first steps, and DFT finished it. No distortion of lower symmetry was looked for, except any that an order of spins or orbitals brings, so the crystal may be unstable against one.", "The hull is built from a list of measured and predicted phases of these elements, in the same method. Most of those were relaxed by a learned potential and then loosely by DFT, which in a few left the potential's cell as it was.", "In our tests the cohesive energies of 22 transition metals missed by 0.4 eV per atom on average, and a compound carries its elements' errors in proportion.", "The states at the Fermi level are averaged over about 0.1 eV.", "A label such as Sr1 counts that element's sites, in the structure's order.", "The formation energy is relative to fcc Sr (ferromagnetic in r²SCAN, unlike the real metal; the moments lower that metal by about 8 meV per Sr atom), ferromagnetic fcc Ni and hcp Zn.", "Our list of phases has no other structure of this formula, so none was compared."], "structure": {"cell": {"a": 16.327, "b": 4.203, "c": 12.005, "beta": 128.87}, "sites": [["Sr", "2a", 0, 0, 0], ["Sr", "4i", 0.3078, 0, 0.4228], ["Sr", "4i", 0.3826, 0, 0.1836], ["Ni", "4i", 0.3884, 0, 0.7394], ["Zn", "2c", 0, 0, 0.5], ["Zn", "4i", 0.0719, 0, 0.3167], ["Zn", "4i", 0.297, 0, 0.8384]], "relaxed_in": "r²SCAN", "before_relaxation": {"source": "a calculated one from the Alexandria database", "space_group": "C2/m", "cell": {"a": 16.415, "b": 4.241, "c": 12.13, "beta": 129.15}, "sites": [["Sr", "2a", 0, 0, 0], ["Sr", "4i", 0.3063, 0, 0.4217], ["Sr", "4i", 0.3817, 0, 0.1811], ["Ni", "4i", 0.3884, 0, 0.7399], ["Zn", "2c", 0, 0, 0.5], ["Zn", "4i", 0.0709, 0, 0.3183], ["Zn", "4i", 0.296, 0, 0.8403]]}}, "values": {"formation_energy_eV_per_atom": -0.133, "energy_above_hull_meV_per_atom": 67, "cohesive_energy_eV_per_atom": 2.27, "band_gap_eV": 0.0, "states_at_fermi_level_per_eV_per_atom": 0.69, "unenhanced_sommerfeld_coefficient_mJ_per_K2_per_mol_of_atoms": 1.62, "density_g_per_cm3": 4.57, "volume_Å3_per_atom": 26.72, "magnetic_order": "none", "dimensions_of_bonding": 3, "is_polar": false, "nearest_neighbours_Å": {"Ni–Zn": 2.42, "Zn–Zn": 3.08, "Sr–Ni": 3.15, "Sr–Zn": 3.2}, "neighbours": {"Sr1": "6 Zn (2 at 3.20 and 4 at 3.33 Å) and 4 Ni at 3.22 Å", "Sr2": "3 Ni (1 at 3.15 and 2 at 3.26 Å), 7 Zn at 3.21 to 3.39 Å and 1 Sr at 3.76 Å", "Sr3": "7 Zn at 3.21 to 3.66 Å, 1 Ni at 3.24 Å and 1 Sr at 3.76 Å", "Ni": "3 Zn at 2.42 Å and 6 Sr at 3.15 to 3.26 Å", "Zn1": "2 Zn at 3.08 Å (180° apart) and 8 Sr (4 at 3.39 and 4 at 3.66 Å)", "Zn2": "2 Ni at 2.42 Å (121° apart), 1 Zn at 3.08 Å and 6 Sr (1 at 3.20, 3 at 3.21 and 2 at 3.22 Å)", "Zn3": "1 Ni at 2.42 Å and 7 Sr at 3.23 to 3.48 Å"}, "lowest_mixture_of_other_formulas": [{"formula": "SrNi2Zn3", "space_group": "Cmcm", "share_of_atoms": 0.5, "formation_energy_eV_per_atom": -0.267, "structure_is_from": "OQMD"}, {"formula": "SrZn", "space_group": "Pnma", "share_of_atoms": 0.333, "formation_energy_eV_per_atom": -0.201, "structure_is_from": "the Materials Project"}, {"formula": "Sr", "share_of_atoms": 0.167}], "energy_above_that_mixture_meV_per_atom": 67}, "notes_on_the_results": {"notes": ["No lower state came from starting with parallel spins."]}, "run_times": {"relaxation_and_ground_state": ["The learned potential PET-OMat, first guess at the structure, which DFT may not use (12 atoms): 8 s on 4 vCPUs (AMD EPYC).", "r²SCAN single point, 2 runs (12 atoms): 24 s (120 k-points, light settings) and 79 s (36 k-points, spin-polarised) on 4 vCPUs (Intel Xeon).", "r²SCAN single point, 3 runs (12 atoms): from 21 s (300 k-points) to 35 s (120 k-points, spin-polarised, light settings) on 16 vCPUs (Intel Xeon), summing to 80 s.", "r²SCAN relaxation (12 atoms, 120 k-points, 6 steps): 10 s on 16 vCPUs (AMD EPYC).", "r²SCAN single point with band energies (12 atoms, 144 k-points, bands at 232 k-points): 12 s on 16 vCPUs (AMD EPYC).", "Together these used 35 vCPU-minutes."]}}